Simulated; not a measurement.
{"formula": "Pb2EuI6", "space_group": "R-3m", "property": "effective masses", "method": {"name": "r²SCAN+rVV10 without spin–orbit coupling or phonons, as the bare bands' conductivity masses, averaged over each edge's carriers at 300 K", "program": "The DFT code and BoltzTraP2 26.3.1", "known_error": "We have no test on magnets or on bands as narrow as its holes', whose masses depend strongly on the functional, and whose real carriers often hop as small polarons."}, "notes": ["A carrier's mass is the harmonic mean over directions.", "The distance to the next band is the least at one k-point, among the states within 0.1 eV of the edge.", "A density-of-states mass is that of one band with both spins which would hold as many carriers.", "Spin–orbit coupling splits a degenerate valence top, and can make the holes' density-of-states mass lighter.", "The moments are held in their order, which a real crystal may have lost at 300 K. Another order, even of nearly the same energy, can halve or double a heavy mass.", "Values are capped at 50 mₑ. A heavier mass is only rough, and the interpolation's noise can make it far too light.", "r²SCAN+rVV10 puts europium's filled 4f states too high, so the holes here may be theirs where a real crystal's aren't.", "The remaining notes are on the crystal's structure and ground state.", "r²SCAN can make the volume of a compound of divalent Eu 5% too small.", "r²SCAN puts europium's filled 4f states too high, so the real gap may be much wider than r²SCAN's.", "With spin–orbit coupling a gap in r²SCAN+rVV10 is usually too narrow, so it needn't be nearer the real one than the gap without.", "r²SCAN+rVV10 can choose the wrong magnetic order, or give one to a crystal that really has none."], "caution": "Some of these results are doubtful; see the notes after them.", "structure": {"cell": {"a": 4.59, "c": 63.323}, "sites": [["Pb", "6c", 0, 0, 0.4447], ["Eu", "3a", 0, 0, 0], ["I", "6c", 0, 0, 0.0819], ["I", "6c", 0, 0, 0.1926], ["I", "6c", 0, 0, 0.3042]], "relaxed_in": "r²SCAN+rVV10", "starting_structure": "a calculated one, made by putting other elements into a structure from the Materials Project or the Crystallography Open Database and relaxing it with the learned potential PET-OMat"}, "values": {"electron_mass_mₑ": 0.42, "electron_masses_by_direction_mₑ": {"in the ab plane": 0.29, "along c": 9.1}, "electron_density_of_states_mass_mₑ": 0.52, "effective_density_of_conduction_states_at_300_K_per_cm3": 9.4e+18, "conduction_bottom_at": "Γ", "distance_to_the_next_conduction_band_of_its_spin_eV": 0.08, "distance_to_the_conduction_bottom_of_the_other_spin_eV": 0.0, "hole_mass_mₑ": 17, "hole_masses_by_direction_mₑ": {"in the ab plane": 11, "along c": "over 50"}, "hole_density_of_states_mass_mₑ": 7.8, "effective_density_of_valence_states_at_300_K_per_cm3": 5.5e+20, "valence_top_at": "Γ", "distance_to_the_next_valence_band_of_its_spin_eV": 0.0, "distance_to_the_valence_top_of_the_other_spin_eV": 2.27}, "ground_state": {"method": "r²SCAN+rVV10", "program": "dft", "energy_above_hull_meV_per_atom": 4, "magnetic_order": "ferromagnetic", "kind_of_order_is_decided_in_this_method": false}, "notes_on_the_results": {"notes": ["Spin–orbit coupling, which is left out, takes much of r²SCAN+rVV10's gap, so the real masses may be far from these, and even several times lighter.", "Holes, whose edge lies at Γ: 11.4 mₑ in the ab plane and over 13000 along c, with a harmonic mean of 17.1. Their density-of-states mass, that of one band with both spins which would hold as many carriers as all their valleys do, is 7.82 mₑ. Two bands of one spin meet at the edge, to within 5 meV. The other spin's edge lies about 2.27 eV lower.", "The gap of these bands, 0.44 eV, is well under HSE06's, 2.21, so a light band's mass is probably too light.", "The remaining notes are on the crystal's structure and ground state.", "The magnetic order is undecided, since the lowest states are too close to rank with confidence."]}, "run_times": {"this_property": ["r²SCAN+rVV10 single point with band energies, 6 runs (9 atoms, 128 k-points, spin-polarised): from 11 s (bands at 21 k-points) to 49 s (bands at 66 k-points) on 16 vCPUs, summing to 3.1 min.", "BoltzTraP2, band interpolation and Boltzmann transport (9 atoms, 11 bands, 173 irreducible k-points): 12 s on 4 vCPUs (AMD EPYC).", "Together these used 50 vCPU-minutes."]}}